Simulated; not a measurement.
{"formula": "AlTe", "space_group": "R-3m", "property": "refractive index and optical absorption", "method": {"name": "r²SCAN+rVV10 by independent particles, moved to HSE06's gap, without excitons, local fields, phonons or spin–orbit coupling", "program": "dft", "known_error": "In our tests on 54 crystals with direct gaps over 1.2 eV, it missed the refractive index measured below the gap by 3% on average, while Abbe numbers were about a quarter too high, and absorption near the edge was often only half the measured."}, "notes": ["Local fields would lower the index and the absorption most for light polarised perpendicular to its layers. In our tests on four layered semiconductors, that index less the one within the layers was 0.2 to 0.6 too high, so a large birefringence may be half the real one, and a small one many times too small or of the wrong sign. If p, d or f levels of Te form a band edge, spin–orbit coupling mixes them, which can shrink the spread between polarisations.", "The onsets share the error of HSE06's gap. In our tests on 150 semiconductors to which it gave 1 to 4 eV, HSE06 missed the measured gap by 0.3 eV on average, and was up to about 1 eV too narrow in ionic ones.", "Coordinates of k are in the reciprocal axes of the conventional cell.", "The remaining notes are on the crystal's structure and ground state.", "The gap in r²SCAN+rVV10 is typically 20 to 30% too narrow, by our tests."], "caution": "Some of these results are doubtful; see the notes after them.", "structure": {"cell": {"a": 4.095, "c": 25.916}, "sites": [["Al", "6c", 0, 0, 0.0492], ["Te", "6c", 0, 0, 0.2356]], "relaxed_in": "r²SCAN+rVV10", "starting_structure": "a guess, made by putting other elements into a known structure and scaling its cell"}, "values": {"refractive_index_at_long_wavelengths": 2.73, "electronic_permittivity": 7.47, "refractive_index_at_589_nm": 3.03, "refractive_index_at_589_nm_by_polarisation": {"across c": 3.06, "along c": 2.95}, "birefringence_at_long_wavelengths": 0.142, "birefringence_at_589_nm": 0.111, "abbe_number": null, "onset_of_direct_absorption_at_1_per_μm_eV": 2.63, "onset_above_band_gap_eV": 1.05, "onset_of_direct_absorption_at_10_per_μm_eV": 3.15, "direct_absorption_at_589_nm_per_μm": 0, "efficiency_of_an_ideal_solar_cell_0.5_μm_thick_by_direct_absorption_percent": 7.2}, "ground_state": {"method": "r²SCAN+rVV10", "program": "dft", "energy_above_hull_meV_per_atom": 4, "magnetic_order": "none"}, "notes_on_the_results": {"notes": ["Every transition is moved up by 0.24 eV, which makes the least direct gap 2.24 eV, as in HSE06. The band gap in HSE06 is 1.58 eV, and without phonons nothing is absorbed between the two.", "The transition across r²SCAN+rVV10's least direct gap, at the zone-boundary point k = (0, 0, 1.5), is allowed: its Kane energy 2|p|²/m is 2.03 eV, as a mean over polarisations (0.00 across c and 6.1 along c).", "Direct absorption that is under 1 per μm, but can still matter in a thick piece, begins at the least direct gap of 2.24 eV.", "Some polarisation reaches 1 per μm at 2.34 eV, and at 2.66 eV all of them do, a spread of 0.32 eV. By axis, it is first reached at 2.66 eV across c and 2.34 eV along c.", "Up to 9 eV, the mean ε₂, smoothed by 0.1 eV, has a peak of 21 at 4.5 eV.", "The mean index rises by 0.3040 from 656 to 486 nm, for an Abbe number of 6.7, which doesn't count, since the crystal absorbs at or near those wavelengths.", "Sunlight (AM1.5G) offers 26.3 mA/cm² above the band gap of 1.58 eV, of which a film 500 nm thick on a mirror, with no reflection at its front, absorbs 6.3 by direct transitions. With only the radiative loss of a perfect absorber with that gap, a film's efficiency would be 7.2%. With so indirect a gap a real film also absorbs with a phonon's help, as silicon does, and could be far more efficient.", "Spin–orbit coupling, which is left out, narrows the least direct gap by 0.07 eV, and may move the onsets by as much."]}, "run_times": {"this_property": ["HSE06 single point with band energies (4 atoms, 196 k-points, bands at 3 k-points): 24 s on 16 vCPUs (Intel Xeon).", "r²SCAN+rVV10 single point with independent-particle optics (4 atoms, 196 k-points, 42 bands, k·p interpolation between the k-points): 34 s on 4 vCPUs (Intel Xeon).", "r²SCAN+rVV10 single point with independent-particle optics (4 atoms, 196 k-points, 1 k-point for the optics, 9 empty bands): 20 s on 4 vCPUs (Intel Xeon).", "Together these used 10 vCPU-minutes."]}}